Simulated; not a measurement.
{"formula": "KPa2O5F", "space_group": "P4/mmm", "property": "band gap", "method": {"name": "HSE06, without phonons or spin–orbit coupling, but for the values that name the coupling", "program": "dft", "known_error": "In our three tests on gaps that end in an empty f level, HSE06 without spin–orbit coupling lay 0 to 1.1 eV above the measured optical gap."}, "notes": ["The change that spin–orbit coupling makes to the gap is from HSE06 made self-consistent with it.", "The remaining notes are on the crystal's structure and ground state.", "Few compounds of Pa have been made, so a missing competing phase is likelier than usual."], "values": {"band_gap_eV": 5.05, "gap_type": "indirect", "valence_top_at": "Γ", "conduction_bottom_at": "M", "least_direct_gap_eV": 5.19, "least_direct_gap_at": "M", "band_gap_with_spin_orbit_eV": 4.32, "least_direct_gap_with_spin_orbit_eV": 4.72}, "structure": {"cell": {"a": 4.277, "c": 8.984}, "sites": [["K", "1a", 0, 0, 0], ["Pa", "2h", 0.5, 0.5, 0.2411], ["O", "1c", 0.5, 0.5, 0], ["O", "4i", 0, 0.5, 0.2294], ["F", "1d", 0.5, 0.5, 0.5]], "relaxed_in": "r²SCAN", "starting_structure": "a calculated one from the Alexandria database"}, "ground_state": {"method": "r²SCAN", "program": "dft", "energy_above_hull_meV_per_atom": 67, "band_gap_eV": 3.45, "band_gap_with_spin_orbit_eV": 2.77, "magnetic_order": "none"}, "run_times": {"this_property": ["HSE06 single point with band energies (9 atoms, 75 k-points, bands at 6 k-points): 53 s on 16 vCPUs (Intel Xeon).", "HSE06 single point (9 atoms, 32 k-points): 13 s on 16 vCPUs (Intel Xeon).", "HSE06+SOC single point (9 atoms, 32 k-points): 1.9 min on 16 vCPUs (Intel Xeon).", "Together these used 49 vCPU-minutes."]}}